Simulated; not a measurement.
{"formula": "ZnInGaO4", "space_group": "R3m", "property": "a dopant's or impurity's charge states, levels and formation energy", "of": {"defect": "Zr on Zn's site"}, "series": ["Guests on Zn's site in ZnInGaO4 (R3m)", "Zr on Zn's site in different crystals"], "results": {"r²SCAN": {"method": {"name": "r²SCAN supercell at one k-point, searched from several starting structures in PBEsol, corrected for its size, and set against HSE06's band edges, with the energies of the states that are stable or nearly so from a larger supercell of 175 atoms", "program": "VASP 6.6.1 for the supercells and the alignment of the band edges, and our DFT code for the host's permittivities, gap in HSE06 and competing phases, with our own scripts for the search, the relaxations and the size correction", "known_error": "As it's run here, against 33 measured levels of 4d and 5d metals on a site (21 in Si or Ge), this method was 0.18 eV off on average, or 14% of the gap (35% at worst), and mostly too high, where guessing mid-gap is 26% off. Any that it didn't find in the gap (5) count as at its edge. That passed our mark. The tests of the method as it's run here weren't blind: the calculation, and our rules for which values count, were refined after results on those cases had been seen, though nothing was fitted to them. Formation energies were checked only for 8 interstitial 3d metals in Si, and were 0.43 eV (16%) from measured ones on average, and mostly too low.", "formation_energies": "They are VASP's, all lowered by 0.06 eV, which is our DFT code's difference from it on single points at a charge of +2, each with its own elements. That is because VASP's PAW files here are lighter."}, "values": {"host_band_gap_in_HSE06_eV": 3.03, "stable_charges": [2, 1, 0], "further_charges_may_be_stable": true, "transition_levels": [{"charges": "+2/+1", "rests_on": "a hydrogen-like model with r²SCAN's band mass", "above_valence_band_eV": 2.92, "below_conduction_band_eV": 0.11, "kind": "shallow donor"}, {"charges": "+1/0", "rests_on": "a hydrogen-like model with r²SCAN's band mass", "above_valence_band_eV": 3.0, "below_conduction_band_eV": 0.03, "kind": "shallow donor"}], "formation_energy_with_fermi_level_at_valence_band_top_eV": {"+2": -4.7, "+1": -1.78, "0": 1.22}, "formation_energy_with_fermi_level_in_mid_gap_eV": -1.67, "growth_for_these_energies": {"favours_the_defect": "most", "chemical_potentials_from_elements_at_0_K_eV": {"Zr": -5.1, "Zn": -0.21}, "in_equilibrium_with": ["the phases into which the crystal would decompose, in its place", "solid InO from Alexandria", "solid ZnO from the Materials Project", "solid In₂O₃ from the Materials Project", "solid ZrO₂ from the Materials Project"]}}, "bader_charges": {"method": "Bader's partition of r²SCAN's density in our DFT code, on VASP's structures and spins, in units of e. They are usually much smaller than formal charges.", "by_the_cell's_charge": {"+2": {"guest": 2.59, "atom_that_it_replaces": 1.32, "nearest_neighbours": [{"element": "O", "count": 5, "mean_charge": -1.32, "in_the_perfect_crystal": -1.31}]}}}, "second_code": {"method": "Our DFT code repeated the stable states in r²SCAN as single points on VASP's structures and spins, with its own PAW files and its own energies of the elements. It then searched each for a lower electronic state, with the spin free and the atoms held. The structures, the band edges, any change in a larger supercell and any hydrogen-like estimate are taken from the first calculation, so those aren't checked.", "formation_energy_from_the_elements_in_mid_gap": {"VASP_eV": -6.49, "dft_eV": -6.55, "difference_as_percent": -1.0}, "search_by_charge": {"+2": "It found no state more than 0.05 eV lower."}}}, "HSE06": {"method": {"name": "HSE06 supercell at one k-point, with the atoms relaxed from where r²SCAN left them after a search in PBEsol, and corrected for its size, with r²SCAN's changes of energy in a larger supercell of 175 atoms", "program": "Our DFT code, after the semilocal runs in VASP 6.6.1, with our own scripts for the search, the relaxations and the size correction", "known_error": "As it's run here, against 33 measured levels of 4d and 5d metals on a site (21 in Si or Ge), this method was 0.12 eV off on average, or 10% of the gap (32% at worst), and mostly too high, where guessing mid-gap is 26% off. Any that it didn't find in the gap (6) count as at its edge. That passed our mark. The tests of the method as it's run here weren't blind: the calculation, and our rules for which values count, were refined after results on those cases had been seen, though nothing was fitted to them."}, "values": {"host_band_gap_eV": 3.06, "stable_charges": [2, 1, 0], "further_charges_may_be_stable": true, "transition_levels": [{"charges": "+2/+1", "rests_on": "a hydrogen-like model with r²SCAN's band mass", "above_valence_band_eV": 2.95, "below_conduction_band_eV": 0.11, "kind": "shallow donor"}, {"charges": "+1/0", "rests_on": "a hydrogen-like model with r²SCAN's band mass", "above_valence_band_eV": 3.03, "below_conduction_band_eV": 0.03, "kind": "shallow donor"}]}}, "DD-RSH-CAM": {"method": {"name": "DD-RSH-CAM supercell at one k-point, with the atoms relaxed from where r²SCAN left them after a search in PBEsol, and corrected for its size, with r²SCAN's changes of energy in a larger supercell of 175 atoms", "program": "Our DFT code, after the semilocal runs in VASP 6.6.1, with our own scripts for the search, the relaxations and the size correction", "known_error": "As it's run here, against 31 measured levels of 4d and 5d metals on a site (21 in Si or Ge), this method was 0.17 eV off on average, or 13% of the gap (32% at worst), and mostly too high, where guessing mid-gap is 25% off. Any that it didn't find in the gap (6) count as at its edge. That passed our mark. It gave no value for 2 more. The tests of the method as it's run here weren't blind: the calculation, and our rules for which values count, were refined after results on those cases had been seen, though nothing was fitted to them."}, "values": {"host_band_gap_eV": 4.49, "stable_charges": [2, 1, 0], "further_charges_may_be_stable": true, "transition_levels": [{"charges": "+2/+1", "rests_on": "a hydrogen-like model with r²SCAN's band mass", "above_valence_band_eV": 4.38, "below_conduction_band_eV": 0.11, "kind": "shallow donor"}, {"charges": "+1/0", "rests_on": "a hydrogen-like model with r²SCAN's band mass", "above_valence_band_eV": 4.46, "below_conduction_band_eV": 0.03, "kind": "shallow donor"}]}}}, "agreement": "The functionals r²SCAN, HSE06 and DD-RSH-CAM agree that this defect can turn positive (a donor level), and that it is stable at a charge of +2, +1 and 0. A level counts here however deep it is, and needn't dope the crystal. Further charges may be stable in each. Of the levels that can be compared, (+2/+1) differs most: r²SCAN, HSE06 and DD-RSH-CAM make it shallow by the same hydrogen-like model, and differ by 2% of the gap. These results aren't independent: the hybrids start from r²SCAN's structures and spins, or from each other's, and try no other charge, and r²SCAN takes HSE06's band edges.", "formation_energy_from_the_elements_in_mid_gap": {"about": "The guest comes from its element at 0 K, and any atom that it replaces returns to its own, so no compound limits their chemical potentials. The Fermi level is in the middle of HSE06's gap, and each method has its own lowest charge there. The elements have r²SCAN's structures and magnetic orders in each method, but for weak moments and moves worth under 0.05 eV, and any change that r²SCAN found in a larger supercell is added in each. Unless it's noted otherwise, the r²SCAN and rev-vdW-DF2 values are VASP's, shifted by our DFT code's difference from it on single points in r²SCAN. The HSE06 value comes from the same code and supercells as its levels, with no dispersion forces. The rev-vdW-DF2 value comes from single points in VASP on r²SCAN's structures and spins, at each charge within 0.5 eV of the lowest in r²SCAN. HSE06's and rev-vdW-DF2's formation energies haven't been checked against measurements. HSE06's value rests on elemental Zr, and a hybrid is poorly suited to a metal with partly filled d bands.", "r²SCAN": {"program": "VASP, shifted towards our DFT code", "charge": 2, "energy_eV": -6.55}, "HSE06": {"program": "our DFT code", "charge": 2, "energy_eV": -6.54, "by_charge_with_fermi_level_at_valence_band_top_eV": {"+2": -9.6}}, "rev-vdW-DF2": {"program": "VASP, shifted towards our DFT code", "charge": 2, "energy_eV": -6.26}, "agreement": {"on_the_sign": "they agree", "spread_eV": 0.29, "spread_as_percent_of_the_mean_size": 4}}, "explaining_quantities": {"about": "These are for the first supercell, and the charges that came out stable, except those whose energy is only an estimate. Each functional relaxes from the last one's structure, and stops once it's predicted to gain under 8 meV more (16 in r²SCAN, after its first step), so distances may be a few hundredths of an Å off its own minimum, or still the last one's. One k-point can split bonds that should be equal, by as much as 6% for a soft centre in a narrow gap, and so a splitting of that size doesn't show a real distortion. A guest's move off its site may be false too. Orbitals are Kohn–Sham ones at the supercell's one k-point, which misses the band edges, and count from that functional's own valence-band top with no correction for the cell's charge, so they aren't transition levels. The nearest atoms needn't all be bonded.", "host_band_edges_on_r²SCAN's_structure_with_the_mean_potentials_aligned": {"r²SCAN": {"valence_band_top_eV": 0.0, "conduction_band_bottom_eV": 1.76}, "HSE06": {"valence_band_top_eV": -0.96, "conduction_band_bottom_eV": 2.07}}, "host_static_permittivity_in_r²SCAN_principal_values": [9.4, 9.4, 13.0], "r²SCAN": {"moments_and_shares": "within VASP's atomic spheres", "nearest_atoms_of_the_replaced_atom_Å": {"O": [1.97, 1.99, 1.99, 1.99]}, "by_charge": {"+2": {"nearest_atoms_Å": {"O": [1.99, 1.99, 1.99, 1.99, 2.33]}, "guest_off_its_site_Å": 0.04, "largest_move_of_a_host_atom_Å": 0.15, "the_cell's_moment_μB": 0, "highest_filled_orbital": {"eV": -0.33, "percent_on_the_guest": 0}, "lowest_empty_orbital": {"eV": 2.64, "percent_on_the_guest": 1}}}}, "HSE06": {"moments_and_shares": "Hirshfeld's and Voronoi's, in our DFT code", "nearest_atoms_of_the_replaced_atom_Å": {"O": [1.98, 2.0, 2.0, 2.0]}, "by_charge": {"+2": {"nearest_atoms_Å": {"O": [1.98, 1.98, 1.98, 1.99, 2.33]}, "guest_off_its_site_Å": 0.05, "largest_move_of_a_host_atom_Å": 0.15, "the_cell's_moment_μB": 0, "highest_filled_orbital": {"eV": -0.29, "percent_on_the_guest": 0}, "lowest_empty_orbital": {"eV": 3.95, "percent_on_the_guest": 1}}}}, "DD-RSH-CAM": {"moments_and_shares": "Hirshfeld's and Voronoi's, in our DFT code", "nearest_atoms_of_the_replaced_atom_Å": {"O": [1.99, 2.0, 2.0, 2.0]}, "by_charge": {"+2": {"nearest_atoms_Å": {"O": [1.97, 1.97, 1.97, 1.99, 2.32]}, "guest_off_its_site_Å": 0.05, "largest_move_of_a_host_atom_Å": 0.16, "the_cell's_moment_μB": 0, "highest_filled_orbital": {"eV": -0.2, "percent_on_the_guest": 0}, "lowest_empty_orbital": {"eV": 5.42, "percent_on_the_guest": 1}}}}}, "structure": {"host": {"relaxed_in": "r²SCAN", "relaxed_by": "our DFT code", "cell": {"a": 3.311, "c": 25.765}, "sites": [["Zn", "3a", 0, 0, 0], ["In", "3a", 0, 0, 0.2157], ["Ga", "3a", 0, 0, 0.4317], ["O", "3a", 0, 0, 0.0977], ["O", "3a", 0, 0, 0.3553], ["O", "3a", 0, 0, 0.5074], ["O", "3a", 0, 0, 0.9235]], "starting_structure": "a calculated one from the Materials Project"}, "defect_in_r²SCAN": {"supercell_vectors_Å": [[-4.966, -8.601, 0.0], [4.966, -8.601, 0.0], [-1.655, -4.779, 8.588]], "the_16_nearest_atoms_from_the_guest_by_charge_Å": {"+2": [["O", 1.67, -0.96, 0.49], ["O", -1.68, -0.95, 0.49], ["O", -0.02, 1.93, 0.49], ["O", -0.01, 0.01, -1.99], ["O", 0.0, 0.0, 2.33], ["Ga", -0.02, 1.95, 2.57], ["Ga", -1.69, -0.95, 2.57], ["Ga", 1.68, -0.97, 2.59], ["Zn", 1.67, -2.93, -0.06], ["Zn", 3.38, 0.03, -0.06], ["Zn", 1.7, 2.92, -0.03], ["Zn", -1.68, -2.93, -0.03], ["Zn", -3.4, 0.03, -0.06], ["Zn", -1.73, 2.93, -0.06], ["In", -0.01, 1.95, -3.13], ["In", -1.69, -0.96, -3.14]]}}}, "notes": {"on all the methods": ["Charges from +2 to 0 were calculated, in a supercell of 63 atoms whose images lie 9.9 Å apart. There, at one mean-value k-point, away from Γ, VASP relaxed 15 defect structures with PBEsol, and then, with r²SCAN, the best at each charge that the defect held. A relaxation stops, often at its first step in the second functional, once it is predicted to gain under 4 meV more in the first or 8 meV in the second (16 after its first step), and that gain is counted. One that runs out of steps may have up to 50 meV left. The size correction (after Kumagai and Oba) uses a static permittivity of 9.4 to 13.0 by axis. Of the structures in PBEsol, 4 began from random distortions, at a charge of +2. Where PBEsol left other forms near the best there, the lowest few were relaxed in r²SCAN too. That stage found no clearly lower state that is counted.", "Only the nearest neighbours are listed, so longer bonds may be left out.", "Every value leaves out spin–orbit coupling, which in r²SCAN narrows the host's gap by 0.02 eV (1%).", "The host was relaxed with its symmetry kept. On a coarser k-mesh that both codes took, VASP's gap with the supercell's PAW files differs from our DFT code's in HSE06 by −0.051 eV (−1.7%), and in DD-RSH-CAM by −0.065 eV (−1.5%). The conduction-band bottom is set by our DFT code's gap, so depths below it from VASP's cells would change by as much against VASP's own.", "DD-RSH-CAM's share of exact exchange comes from the electronic permittivity in r²SCAN, and wasn't made self-consistent. Fitted to the screening in the random-phase approximation on r²SCAN's bands, its inverse range is 1.45 Å⁻¹.", "The search can still miss a lower structure. In 91 settled defects of a random sample, twelve further random starting structures at each charge that they held lowered the least energy at some Fermi level by over 0.1 eV in 11, in r²SCAN's first supercell. The median of those falls was 0.4 eV (17% of the gap), and the largest 1.9 eV. Counting unstable charges too, 27 of 424 states fell by over 0.1 eV. This record's values include no such further random structures.", "To scale any error here, 0.1 eV is 3.3% of this crystal's gap in HSE06. The tests and other runs of ours that the methods' notes cite mostly used earlier builds of the programs."], "on r²SCAN": ["Aligned by the mean electrostatic potential, HSE06's valence-band top lies 0.96 eV below r²SCAN's, and its conduction-band bottom 0.32 eV above r²SCAN's, whose gap is 1.76 eV with the supercell's settings. Unless it is said below, a deep level stays put while those edges move, so its depth changes by that edge's shift.", "With r²SCAN, VASP also relaxed the states that are stable or nearly so in a larger supercell, of 175 atoms whose images lie 12.8 Å apart, and corrected them likewise. That changed their energies by −0.07 eV at +2. The results include those changes, while the structures are the first cell's. Any other charge takes the change of the nearest one that was repeated. Counting from the valence-band top, the first cell alone gave (+2/+1) shallow, about 0.11 eV from the conduction-band bottom by a hydrogen-like model; (+1/0) shallow, about 0.029 eV from the conduction-band bottom by a hydrogen-like model.", "The level (+2/+1) is shallow: no deeper state of its electron was found by a search that began in PBEsol, and a hydrogen-like model with a calculated band mass of 0.23 free-electron masses binds it by roughly 0.11 eV. The level (+1/0) is shallow: no deeper state of its electron was found by a search that began in PBEsol, and a hydrogen-like model with a calculated band mass of 0.23 free-electron masses binds it by roughly 0.029 eV.", "At a charge of +2, it has 5 O at 1.99 to 2.33 Å, where Zn had 5 O at 1.97 to 2.52 Å.", "These energies put the crystal 22 meV per atom above its competing phases of other formulas, which is within the functional's error, so it is taken as level with them, which narrows the chemical potentials' range or fixes them.", "Where Zr has a partly filled d or f shell, its levels are less sure, since r²SCAN misplaces such a shell. No run was made at a negative charge, since the search stops where PBEsol shows no level of the defect's own for more electrons, so such a state isn't ruled out.", "O₂ is taken as no richer than at 1000 K and 1 bar, and all else is at 0 K. With the Fermi level less than 2.35 eV above the valence-band top its energy is below zero, so it would form until it had pushed the Fermi level back.", "HSE06 often makes so wide a gap too narrow, by a few tenths of an eV or, in the widest, by over 2 eV, so levels may lie further from one edge or both than is given, and one just inside the true gap may be missed. The edges' error also passes into the formation energies of charged states, and of those with a shallow or localised carrier.", "The chemical potentials rest on energies at 0 K in r²SCAN, by our DFT code, of the elements, the host and any competing phases, each relaxed within its symmetry and searched for lower magnetic states in small cells. Those phases were picked from lists of known and predicted crystals by earlier calculations and learned potentials' estimates, so one may have been missed. Unmeasured cells that seem to be only the host with a little of the guest weren't counted.", "The potentials depend on a compound of which our lists have no measured structure. If it isn't really so stable, the defect would usually cost less."], "on HSE06": ["Our DFT code then relaxed the perfect cell and two of the defect's structures in HSE06, on the same lattice. The perfect cell's atoms moved by up to 0.01 Å, which gained 0.02 eV, and the defect's structures were given the same moves beforehand. The valence-band top and the gap of 3.06 eV are HSE06's by our DFT code for the crystal's own cell, whose atoms were relaxed likewise, but on a k-mesh and with its symmetry kept. That widened the gap by 0.03 eV.", "At each structure's end our DFT code searched for a lower electronic state, with the net spin free. The atoms were held in that search, so it can miss a state that is lower only once they have moved. For the states that count it found none more than 0.03 eV lower.", "With r²SCAN, VASP also relaxed the states that are stable or nearly so in a larger supercell, of 175 atoms whose images lie 12.8 Å apart, and corrected them likewise. That changed their energies by −0.07 eV at +2. HSE06 wasn't run in that cell, and its energies at those charges are given the same changes. Any other charge takes the change of the nearest one that was repeated.", "As the Fermi level rises through the gap, the defect's charge goes from +2 to +1, then 0. (+2/+1) is shallow: no deeper state of its electron was found, and a hydrogen-like model with a calculated band mass of 0.23 free-electron masses binds it by roughly 0.11 eV. (+1/0) is shallow: no deeper state of its electron was found, and a hydrogen-like model with a calculated band mass of 0.23 free-electron masses binds it by roughly 0.029 eV. No negative state was found to be stable in the gap.", "Counting from the valence-band top, the study from r²SCAN's energies, in HSE06's gap of 3.03 eV on r²SCAN's structure, has (+2/+1) shallow, about 0.11 eV from the conduction-band bottom by a hydrogen-like model; (+1/0) shallow, about 0.029 eV from the conduction-band bottom by a hydrogen-like model.", "At a charge of +2, it has 5 O at 1.98 to 2.33 Å, where Zn had 5 O at 1.98 to 2.52 Å.", "In HSE06 some of the charge is in a band at a charge of +1, so that state is left out.", "The defect's own relaxation in HSE06 gained 0.03 eV at +2.", "Where Zr has a partly filled d or f shell, its levels are less sure, since its starting structures and spins come from semilocal functionals, and a hybrid too can misplace such a shell. No run was made at a negative charge, since the search stops where PBEsol shows no level of the defect's own for more electrons, so such a state isn't ruled out.", "These further numbers aren't settled. A state at a charge of +1 isn't counted, since some of the charge is in a band. If it is counted, then by HSE06's own states, at +2 and +1, (+2/+1) lies 0.31 eV inside the conduction band. The energy of so spread an electron depends on the cell. At its one k-point, the perfect crystal's lowest empty level lies 0.99 eV above the conduction-band bottom, and the electron gains up to 0.18 eV by exchange with itself.", "A shallow level's depth isn't the hybrid's own, since the model takes the mass and permittivity that the study in r²SCAN used. HSE06 often makes so wide a gap too narrow, by a few tenths of an eV or, in the widest, by over 2 eV, so levels may lie further from one edge or both than is given, and one just inside the true gap may be missed."], "on DD-RSH-CAM": ["Our DFT code then relaxed the perfect cell and two of the defect's structures in DD-RSH-CAM, on the same lattice. The perfect cell's atoms moved by up to 0.02 Å, which gained 0.06 eV, and the defect's structures were given the same moves beforehand. The valence-band top and the gap of 4.49 eV are DD-RSH-CAM's by our DFT code for the crystal's own cell, whose atoms were relaxed likewise, but on a k-mesh and with its symmetry kept. That widened the gap by 0.06 eV. DD-RSH-CAM's share of exact exchange falls from 100% at short range to 24% at long range, which is the inverse of the crystal's electronic permittivity, and is half way between at 0.3 Å.", "At each structure's end our DFT code searched for a lower electronic state, with the net spin free. The atoms were held in that search, so it can miss a state that is lower only once they have moved. For the states that count it found none more than 0.03 eV lower.", "With r²SCAN, VASP also relaxed the states that are stable or nearly so in a larger supercell, of 175 atoms whose images lie 12.8 Å apart, and corrected them likewise. That changed their energies by −0.07 eV at +2. DD-RSH-CAM wasn't run in that cell, and its energies at those charges are given the same changes. Any other charge takes the change of the nearest one that was repeated.", "As the Fermi level rises through the gap, the defect's charge goes from +2 to +1, then 0. (+2/+1) is shallow: no deeper state of its electron was found, and a hydrogen-like model with a calculated band mass of 0.23 free-electron masses binds it by roughly 0.11 eV. (+1/0) is shallow: no deeper state of its electron was found, and a hydrogen-like model with a calculated band mass of 0.23 free-electron masses binds it by roughly 0.029 eV. No negative state was found to be stable in the gap.", "Counting from the valence-band top, the study from r²SCAN's energies, in HSE06's gap of 3.0 eV, has (+2/+1) shallow, about 0.11 eV from the conduction-band bottom by a hydrogen-like model; (+1/0) shallow, about 0.029 eV from the conduction-band bottom by a hydrogen-like model.", "At a charge of +2, it has 5 O at 1.97 to 2.32 Å, where Zn had 4 O at 2.00 Å.", "In DD-RSH-CAM some of the charge is in a band at a charge of +1, so that state is left out.", "The defect's own relaxation in DD-RSH-CAM gained 0.05 eV at +2.", "Where Zr has a partly filled d or f shell, its levels are less sure, since its starting structures and spins come from semilocal functionals, and a hybrid too can misplace such a shell. No run was made at a negative charge, since the search stops where PBEsol shows no level of the defect's own for more electrons, so such a state isn't ruled out.", "These further numbers aren't settled. A state at a charge of +1 isn't counted, since some of the charge is in a band. If it is counted, then by DD-RSH-CAM's own states, at +2 and +1, (+2/+1) lies 0.01 eV inside the conduction band. The energy of so spread an electron depends on the cell. At its one k-point, the perfect crystal's lowest empty level lies 1.03 eV above the conduction-band bottom, and the electron gains up to 0.48 eV by exchange with itself.", "A shallow level's depth isn't the hybrid's own, since the model takes the mass and permittivity that the study in r²SCAN used. In our tests on oxides of Zn, Cd or main-group metals, DD-RSH-CAM's gap was usually wider than the measured one, in nine of them by 0.7 eV on average. So this gap may be too wide, and levels may lie nearer one edge or both than is given."]}, "run_times": ["HSE06 single point, with a search for lower states, in our DFT code (63 atoms): 171 s on 8 vCPUs (AMD EPYC).", "HSE06 relaxation, with a search for lower states, in our DFT code (63 atoms): 124 s on 8 vCPUs (AMD EPYC).", "HSE06 band edges of the host in our DFT code (7 atoms): 11 s on 16 vCPUs (AMD EPYC).", "HSE06 relaxation of the host's own cell in our DFT code (7 atoms): 36 s on 8 vCPUs (AMD EPYC).", "HSE06 band edges of the host in our DFT code (7 atoms): 19 s on 8 vCPUs (AMD EPYC).", "HSE06 relaxation, with a search for lower states, in our DFT code, 2 runs (63 atoms): 15 to 25 s each on one H200.", "DD-RSH-CAM single point, with a search for lower states, in our DFT code (63 atoms): 296 s on 8 vCPUs (AMD EPYC).", "DD-RSH-CAM relaxation, with a search for lower states, in our DFT code (63 atoms): 214 s on 8 vCPUs (AMD EPYC).", "DD-RSH-CAM band edges of the host in our DFT code (7 atoms): 19 s on 16 vCPUs (AMD EPYC).", "DD-RSH-CAM relaxation of the host's own cell in our DFT code (7 atoms): 60 s on 8 vCPUs (AMD EPYC).", "DD-RSH-CAM band edges of the host in our DFT code (7 atoms): 63 s on 8 vCPUs (Intel Xeon).", "DD-RSH-CAM relaxation, with a search for lower states, in our DFT code, 2 runs (63 atoms): 24 to 32 s each on one H100.", "HSE06 single point of a reference in our DFT code, 2 runs (2 atoms): 28 to 41 s each on 8 vCPUs (AMD EPYC).", "r²SCAN single point, with a search for lower states, in our DFT code, 2 runs (63 atoms): 30 to 34 s each on 8 vCPUs (AMD EPYC).", "r²SCAN single point of a reference in our DFT code, 2 runs (2 atoms): 6 to 8 s each on 8 vCPUs (AMD EPYC)."]}